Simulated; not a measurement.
{"formula": "CsLiP2O6", "space_group": "Fdd2", "property": "effective masses", "method": {"name": "r²SCAN without spin–orbit coupling or phonons, as the bare bands' conductivity masses, averaged over each edge's carriers at 300 K", "program": "The DFT code and BoltzTraP2 26.3.1", "known_error": "We have no test on bands as narrow as its holes', whose masses depend strongly on the functional, and whose real carriers often hop as small polarons, while in our tests the electrons' masses of 12 semiconductors were 8% off HSE06's."}, "notes": ["A carrier's mass is the harmonic mean over directions.", "The distance to the next band is the least at one k-point, among the states within 0.1 eV of the edge.", "A density-of-states mass gives the effective density of states at 300 K, and can lie under the conductivity mass where a band isn't parabolic.", "Values are capped at 50 mₑ. A heavier mass is only rough, and the interpolation's noise can make it far too light.", "The remaining notes are on the crystal's structure and ground state.", "The gap in r²SCAN is typically 20 to 30% too narrow, by our tests."], "structure": {"cell": {"a": 18.998, "b": 19.505, "c": 13.185}, "sites": [["Cs", "16b", 0.0014, 0.1281, 0], ["Cs", "16b", 0.1239, 0.2706, 0.7704], ["Li", "16b", 0.0199, 0.0942, 0.2793], ["Li", "16b", 0.1027, 0.0127, 0.8045], ["P", "16b", 0.0096, 0.3413, 0.0013], ["P", "16b", 0.0207, 0.387, 0.2182], ["P", "16b", 0.0792, 0.2469, 0.2548], ["P", "16b", 0.1194, 0.4738, 0.7213], ["O", "16b", 0.0113, 0.3881, 0.9128], ["O", "16b", 0.0199, 0.3059, 0.2408], ["O", "16b", 0.0276, 0.39, 0.0964], ["O", "16b", 0.0436, 0.1817, 0.2285], ["O", "16b", 0.0501, 0.0874, 0.7477], ["O", "16b", 0.0536, 0.2784, 0.003], ["O", "16b", 0.0626, 0.426, 0.6894], ["O", "16b", 0.0707, 0.1794, 0.529], ["O", "16b", 0.0847, 0.4201, 0.2603], ["O", "16b", 0.0877, 0.2539, 0.3761], ["O", "16b", 0.1015, 0.0332, 0.2871], ["O", "16b", 0.1041, 0.016, 0.9532]], "relaxed_in": "r²SCAN", "starting_structure": "a measured one from the Crystallography Open Database"}, "values": {"electron_mass_mₑ": 0.52, "electron_masses_by_direction_mₑ": {"along c": 0.51, "along a": 0.52, "along b": 0.52}, "electron_density_of_states_mass_mₑ": 0.51, "effective_density_of_conduction_states_at_300_K_per_cm3": 9.1e+18, "conduction_bottom_at": "Γ", "distance_to_the_next_conduction_band_eV": 1.23, "hole_mass_mₑ": 38, "hole_masses_by_direction_mₑ": {"along a": 26, "along b": 35, "along c": "over 50"}, "hole_density_of_states_mass_mₑ": 14, "effective_density_of_valence_states_at_300_K_per_cm3": 1.3e+21, "valence_top_at": "Γ", "distance_to_the_next_valence_band_eV": 0.0}, "ground_state": {"method": "r²SCAN", "program": "dft", "energy_above_hull_meV_per_atom": 0, "magnetic_order": "none"}, "notes_on_the_results": {"notes": ["Holes, whose edge lies at Γ: 26.4 mₑ along a, 35.2 along b and 82 along c, with a harmonic mean of 38.2. Their density-of-states mass, with all bands and valleys, is 13.8 mₑ. At the edge's own wavevector, the next band lies 0.03 eV lower. Among the states within 0.1 eV of the edge, that vertical distance falls to zero."]}, "run_times": {"this_property": ["r²SCAN single point with band energies, 6 runs (80 atoms, 2×2×2 k-mesh): from 14 s (bands at 1 k-point) to 9.6 min (bands at 320 k-points) on 16 vCPUs (AMD EPYC), summing to 24 min.", "BoltzTraP2, band interpolation and Boltzmann transport (80 atoms, 21 bands, 161 irreducible k-points): 6 s on 4 vCPUs (AMD EPYC).", "Together these used 6.5 vCPU-hours."]}}